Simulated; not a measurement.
{"film": "amorphous InGaZnO₄", "defect": "two H in an oxygen vacancy", "method": "Plane-wave PAW DFT in VASP 6.6.1, with the potentials In_d, Ga_d_GW, Zn, O and H, at 450 eV, in a periodic amorphous cell of about 72 metal atoms, made self-consistent at the one k-point (¼, ¼, ¼). Each run begins with a rough one in PBEsol, which in a charged cell gives a BRMIX warning, as it starts from neutral atoms. Every run is a single point at a structure that r²SCAN relaxed in our DFT code, in a cell that a learned potential had quenched. A defect's structure is a minimum from a search about one site. It needn't be the lowest there, nor its charge the stable one. The cell has one defect for about 100 O, and a uniform background cancels any charge. Its O are matched to the perfect film's by the least movement, which also names any vacant site, and a distance from the defect is from the nearest of that site and its H. r²SCAN and LAK are meta-GGAs, and HSE06 is a screened hybrid. A shift is a core electron's binding energy, as XPS sees it, less its element's mean in the perfect cell. An initial-state shift has no hole, and is that of the depth of r²SCAN's 1s level, for the metals too. A shift with the hole comes from the cost in total energy of taking an electron from one atom's O 1s, In 3d, Ga 2p or Zn 2p shell and out of the cell, while the valence electrons relax, without spin, and the atoms and the other core electrons are held. That cost less the 1s level's depth is set against its mean over eight O, or two atoms of that metal, drawn at random from the perfect cell, and the difference is added to the initial-state shift. A defect's cell is aligned with the perfect one on the levels of the half of the atoms that lie furthest from the defect. The atoms described are any hydroxyl's O, the nearest metal to any H on metal and, where electrons are trapped, the nearby metal or pair of metals whose spheres gain most s electrons in r²SCAN. Beside an H, those must also match the metals that hold the electrons in our DFT code. If that leaves no O or no metal, the most changed one is added, which is that within 4 Å whose 1s level the defect moves most, up or down. In, Ga and Zn count as bonded to O within 2.65, 2.35 and 2.5 Å, and to H within 2.45, 2.2 and 2.25, and H to O within 1.3.", "film's_making": "The film is modelled by 8 cubic, periodic and stoichiometric cells of 168 atoms, with no surface and no hydrogen of their own. A learned potential cooled each from a melt, at 10 K/ps from 1,900 to 700 K, at no pressure. r²SCAN relaxed the cells to zero pressure, though a cube keeps a shear stress of about 1 GPa, and aged them: it put a vacancy (neutral, and +2) or a proton at each O, or a hydride beside each metal atom, relaxed, undid that and relaxed again, and kept any form that was over 0.04 eV lower with no O–O or metal–metal bond. A wider search can still find lower ones. A sputtered or ALD film isn't made so, and its structure may differ.", "known_errors": "An initial-state shift can have the wrong sign beside a defect: in our first 450 or so defects, r²SCAN's hole added 0.4 to 1.0 eV at a hydroxyl, and took 0.3 to 1.0 eV from a metal with trapped electrons, 0.2 ± 0.1 from a hydride's metal and 0.1 ± 0.2 from an O beside a vacancy. Beside a charged defect that was alone, with no free carriers, the shifts would be roughly 0.2 eV higher for each positive charge and lower for each negative one, which can be 100% of them, and that isn't added. The few drawn atoms leave the zero of the shifts with a hole unsure by about 0.04 eV, or 8% of a shift of 0.5 eV. In five defects' cells, a cutoff of 600 eV or four k-points moved r²SCAN's shifts by at most 0.01 eV, or 2% of their mean size. Between gases, such shifts were within about 5% of those of PySCF with all electrons, though each metal had only two or three gases. No larger cell was tried, and no second code has repeated a film.", "lab_check": "Against hydroxyls' measured O 1s shifts in eight crystalline hydroxides and oxyhydroxides, r²SCAN's were 14% (0.16 eV) off on average, mostly too small, which passes our bar of 25%. LAK's and HSE06's were 12% off. In amorphous InGaZnO₄, ZnGa₂O₄ and ZnAl₂O₄, seven separations of O 1s from a metal's line, less the same in that metal's own oxide, were 92% (0.23 eV) off in r²SCAN, which misses that bar, though the sources themselves scatter by 0.1 to 0.3 eV. The shifts of metal–metal bonds in GaSe and InSe had the right sign and were 33% too small, but are too few for a test. No shift at a vacancy or a hydride was checked.", "series": "XPS shifts: pairs of H in oxygen vacancies in amorphous InGaZnO₄", "cell": {"name": "cell 1, site 94", "atoms_with_no_defect": "In24 Ga24 Zn24 O96", "side_Å": 12.93, "film's_density_g/cm³": 5.84}, "charge": "+2", "hydrogen_is": "one H on metal and a hydroxyl", "metals_about_the_vacant_site_in_the_perfect_film": "In3", "atoms_within_4_Å_of_the_defect_or_described_below,_by_their_numbers_in_this_cell,_xyz_in_Å": "the vacant site: 0.24 -0.29 0.01; H 167: 0.00 0.00 0.00; H 168: -1.79 -1.59 1.30; O 76: -1.33 -2.31 1.93; O 166: -2.56 -0.72 0.52; In 13: 0.46 1.58 0.68; In 17: -1.37 -0.80 -1.32; O 139: 0.17 -2.21 -1.03; In 3: 2.04 -1.60 -0.54; Ga 29: -2.76 -3.32 2.48; In 2: 0.32 -1.43 2.96; O 127: 0.91 0.52 2.53; O 153: 2.57 0.30 -1.34; O 121: 0.47 2.50 -1.24; Ga 38: -2.70 1.11 1.16; O 114: -4.38 -2.92 1.65; O 126: -2.36 1.16 -1.31; O 162: 1.49 -2.46 1.58; Zn 51: 1.16 1.27 -2.51; O 86: -0.25 0.06 -3.04; In 12: -4.72 -0.98 0.69; O 94: -1.53 2.56 0.82; O 82: -2.14 1.03 2.94; O 88: -2.89 -2.65 4.27; Zn 65: -1.45 2.87 -1.27; In 18: -2.84 -0.33 4.38; Zn 53: 0.63 -4.24 1.40; O 116: -0.77 -0.62 4.61; O 101: 1.72 2.94 1.49; O 85: -0.49 -4.90 0.03; O 105: -2.51 -5.09 2.55; O 131: -4.52 1.03 1.20; O 136: -2.11 -2.51 -2.37; O 72: 3.68 0.79 1.26; O 164: 2.52 -1.86 -2.75; O 118: -4.78 -0.62 3.67", "atoms": [{"line": "O 1s of atom 76", "is": "a hydroxyl's O", "neighbours_(and_how_many_O_each_metal_has)": "Ga at 1.84 Å (4 O), In at 2.13 Å (5 O); H at 1.055 Å", "from_the_defect_Å": 1.05, "in_the_perfect_film": "Ga at 1.79 Å (4 O), In at 2.05 Å (5 O), Zn at 2.09 Å (5 O)", "moved_from_there_Å": 0.55, "initial-state_shift_in_r²SCAN_eV": 0.59, "of_which_the_change_from_the_perfect_film_eV": 1.07, "shift_with_the_hole_eV": {"r²SCAN": 1.14, "LAK": 1.25, "HSE06": 1.16}}, {"line": "In 3d of atom 13", "is": "the nearest metal to an H on metal", "neighbours": "O at 2.03, 2.13, 2.17 and 2.22 Å; H at 1.78 Å; nearest metal Zn at 3.02 Å", "from_the_defect_Å": 1.78, "in_the_perfect_film": "O at 2.04, 2.05, 2.13, 2.16 and 2.19 Å; nearest metal Zn at 3.03 Å", "moved_from_there_Å": 0.08, "initial-state_shift_in_r²SCAN_eV": 0.15, "of_which_the_change_from_the_perfect_film_eV": 0.3, "shift_with_the_hole_eV": {"r²SCAN": 0.03, "LAK": 0.0, "HSE06": 0.0}}], "other_atoms_within_4_Å": {"columns": "the atom (and its neighbours), its distance from the defect in Å, its initial-state shift in r²SCAN, and the change in that from the perfect film, in eV", "rows": ["O 166 (In2Ga) 1.41 0.18 0.38", "In 17 (5 O and 1 H, was 5 O) 2.06 0.18 -0.07", "O 139 (In3, was In2Zn) 2.19 -0.60 0.34", "In 3 (5 O) 2.30 0.14 0.67", "Ga 29 (4 O) 2.30 0.20 0.32", "In 2 (5 O) 2.68 0.07 0.24", "O 127 (In3Zn) 2.73 0.16 0.05", "O 153 (In2GaZn) 2.75 0.35 0.00", "O 121 (InZn3) 2.83 0.13 -0.07", "Ga 38 (4 O) 2.86 0.11 0.07", "O 114 (InGa2) 2.93 0.58 0.09", "O 126 (InGaZn) 2.93 0.14 0.14", "O 162 (In2GaZn) 2.96 0.03 0.34", "Zn 51 (4 O) 3.04 0.21 0.13", "O 86 (InGaZn2) 3.05 0.33 -0.05", "In 12 (5 O) 3.06 0.25 0.10", "O 94 (InGaZn2) 3.09 0.79 -0.11", "O 82 (InGaZn) 3.11 -0.24 -0.05", "O 88 (In3Ga) 3.34 0.73 0.05", "Zn 65 (4 O) 3.46 0.40 -0.08", "In 18 (5 O) 3.49 0.24 -0.02", "Zn 53 (4 O, was 5 O) 3.59 0.12 0.40", "O 116 (In2Zn2) 3.59 0.06 -0.01", "O 101 (In2Zn) 3.72 -0.49 0.01", "O 85 (InZn2) 3.77 -0.32 0.20", "O 105 (GaZn2) 3.78 -0.14 0.28", "O 131 (In2Ga) 3.79 -0.36 0.03", "O 136 (In2Ga) 3.80 -0.19 -0.38", "O 72 (In2Ga) 3.82 -0.09 -0.29", "O 164 (InGaZn2, was In2GaZn) 3.90 0.04 0.00", "O 118 (In2Ga) 3.94 -0.08 -0.10"]}, "initial-state_shifts_in_r²SCAN_of_the_cell's_94_O_other_than_a_hydroxyl's": {"mean_change_from_the_perfect_film_of_the_21_within_4_Å_eV": 0.04, "greatest_eV": {"here": 0.79, "at_the_same_sites_in_the_perfect_film": 0.9}, "number_over_+0.8_eV": {"here": 0, "at_the_same_sites_in_the_perfect_film": 1}}, "rough_addition_to_the_shifts_beside_the_defect_if_it_were_alone,_with_no_background_or_free_carriers,_as_a_point_charge_in_the_film's_calculated_static_permittivity_eV": 0.4, "mean_seconds_for_one_hole_on_16_vCPUs,_with_the_last_two_starting_from_r²SCAN's_orbitals": {"the start in PBEsol": 253, "r²SCAN": 392, "LAK": 478, "HSE06": 2968}, "run_times": ["r²SCAN ground state, with core levels and field gradients, in VASP, 2 runs (168 to 169 atoms): 514 to 577 s each on 16 vCPUs (AMD EPYC).", "single points with a core hole in r²SCAN, then LAK, then HSE06, in VASP, 2 runs (169 atoms): 4,078 to 4,106 s each on 16 vCPUs (Intel Xeon).", "LAK ground state, with core levels and field gradients, in VASP (169 atoms): 1,010 s on 16 vCPUs (AMD EPYC).", "HSE06 ground state, with core levels and field gradients, in VASP (169 atoms): 2,867 s on 16 vCPUs (Intel Xeon)."]}